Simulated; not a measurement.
{"formula": "V12IrSi3", "space_group": "Pmmm", "property": "orbital make-up of the electronic states", "method": {"name": "r²SCAN, with Löwdin's projections of the states", "program": "our DFT code", "known_error": "In our tests on 61 crystals, our DFT code and VASP agreed within 0.05 eV on a centre and 1 point on a share nine times in ten, but another choice of orbitals often changes a share by 10 to 60% of itself, and typically moves a centre by 0.1 eV, or by 0.3 for an early metal's d and 0.7 for a metal's p."}, "notes": ["Our DFT code projects the states on free atoms' orbitals, made orthogonal by Löwdin's method, and our own script averages over energy, so counts and shares are approximate.", "A shell's centre is the mean energy of the middle 80% of its filled states, over all its element's atoms, and its marks are the means around their 10% and 90% points. Its count includes its share of the bonds, so a formally empty shell has one too.", "Energies are from the Fermi level, and states are counted down to −12 eV, or −17 for V 3d and Si 3p. A shell may have gaps between its marks, so its centre is a mean and needn't be a level. Weight in a distant band can pull a mark far out, and the centre too.", "Densities of states are of both spins, and are converged to about 5%, except beside narrow peaks and in dips. Those at the Fermi level are averaged over about 0.1 eV, so beside a steep edge they take in its tail.", "The rest of the states lies in shells that aren't named, such as most elements' outer s, or in no orbital, as between the atoms. Most metals' empty p shells aren't projected on, so their neighbours' counts and shares take in part of that weight.", "These states are calculated without spin–orbit coupling, which would split Ir 5d."], "structure": {"cell": {"a": 4.695, "b": 4.696, "c": 9.399}, "sites": [["V", "2m", 0, 0.2489, 0], ["V", "2n", 0, 0.2467, 0.5], ["V", "2s", 0.5, 0, 0.1211], ["V", "2s", 0.5, 0, 0.3703], ["V", "4x", 0.2488, 0.5, 0.2524], ["Ir", "1f", 0.5, 0.5, 0], ["Si", "1h", 0.5, 0.5, 0.5], ["Si", "2q", 0, 0, 0.2521]], "relaxed_in": "r²SCAN", "starting_structure": "a calculated one from the Alexandria database"}, "values": {"filled_shells": {"V 3d": {"electrons_per_atom": 4.0, "centre_eV": -1.68, "lower_mark_eV": -4.2, "upper_mark_eV": -0.3}, "Ir 5d": {"electrons_per_atom": 7.8, "centre_eV": -4.11, "lower_mark_eV": -5.0, "upper_mark_eV": -2.1}, "Si 3p": {"electrons_per_atom": 3.2, "centre_eV": -3.65, "lower_mark_eV": -5.3, "upper_mark_eV": -1.6}}, "states_at_the_fermi_level_per_eV_per_atom": 0.96, "mean_states_per_eV_per_atom_in_ranges_from_the_fermi_level": {"−1.5 to 0 eV": 1.14, "−0.3 to 0 eV": 1.11, "0 to 0.3 eV": 0.75, "0 to 1.5 eV": 0.72}, "shares_at_the_fermi_level_percent": {"V 3d": 84, "Si 3p": 3, "Ir 5d": 2, "the rest": 11}, "states_at_the_fermi_level_per_eV_per_atom_of_its_element": {"V 3d": 1.08, "Ir 5d": 0.32, "Si 3p": 0.15}}, "ground_state": {"method": "r²SCAN", "program": "our DFT code", "energy_above_hull_meV_per_atom": 3, "magnetic_order": "none"}, "notes_on_the_results": {"notes": ["Within 1.5 eV of the Fermi level the density of states, per eV and atom and averaged over about 0.1 eV, is highest (1.35) at the lower end of that range. Within 1.5 eV of the Fermi level it is lowest (0.55) at +0.80 eV."]}, "run_times": {"this_property": ["Our DFT code, r²SCAN single point with density of states (16 atoms, 256 k-points, 1,372-point k-mesh for the density of states): 42 s on 16 vCPUs (AMD EPYC)."]}}